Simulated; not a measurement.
{"formula": "AlVCl6", "space_group": "C2/c", "property": "magnetic ground state among collinear orders", "method": {"name": "r²SCAN+U+rVV10 (U = 1 eV on V)", "program": "dft", "known_error": "On oxides and halides with a U in our tests, it told rightly whether a magnet has a net moment or is an antiferromagnet in 158 of 184, missed measured ordered moments by 0.3 μB on average, and gave an order to 10 of 11 that really have none. Its competing phases and elements may have used any of our builds. Put on one zero, their energies agreed within 0.13 meV per atom in nine of ten, but about one magnetic run in fifty ended in another state."}, "notes": ["The moments are spins alone, and a site's is that within a sphere whose radius is about 0.4 of its atom's shortest bond.", "In our tests on five chlorides and bromides, the gap in r²SCAN with a U was up to 1.5 eV too narrow.", "With a U, an order of the d orbitals can distort a crystal far more than it really does."], "caution": "Some of these results are doubtful; see the notes after them.", "structure": {"cell": {"a": 6.025, "b": 10.375, "c": 11.569, "beta": 90.48}, "sites": [["Al", "4e", 0, 0.1664, 0.25], ["V", "4e", 0, 0.502, 0.25], ["Cl", "8f", 0.1396, 0.3292, 0.3669], ["Cl", "8f", 0.172, 0.0131, 0.3654], ["Cl", "8f", 0.1853, 0.344, 0.8661]], "relaxed_in": "r²SCAN+U+rVV10 (U = 1 eV on V)", "starting_structure": "a guess, made by putting other elements into another crystal's structure, and relaxing or resizing it with learned potentials"}, "values": {"magnetic_order": "antiferromagnetic", "kind_of_order_is_decided_in_this_method": true, "net_moment_μB_per_formula_unit": 0.0, "site_moments_μB": {"V": [1.74, -1.74]}, "list_of_orders": [{"order": "the ground state's order (spins opposed in all of the V–V pairs at 5.78 Å, half at 6.00 Å and all at 6.02 Å)", "energy_meV_per_magnetic_atom": -0.9}, {"order": "spins opposed in half of the V–V pairs at 5.78 Å, half at 6.00 Å and all at 6.02 Å", "energy_meV_per_magnetic_atom": -0.8}, {"order": "spins opposed in none of the V–V pairs at 5.78 Å, half at 6.00 Å and all at 6.02 Å", "energy_meV_per_magnetic_atom": -0.7}, {"order": "spins opposed in all of the V–V pairs at 5.78 Å, all at 6.00 Å and none at 6.02 Å", "energy_meV_per_magnetic_atom": -0.4}, {"order": "parallel spins", "energy_meV_per_magnetic_atom": 0}]}, "ground_state": {"method": "r²SCAN+U+rVV10", "program": "dft", "energy_above_hull_meV_per_atom": 1}, "notes_on_the_results": {"notes": ["By their coarse meshes of k-points, the list's energies can be several meV off.", "The lowest orders that were compared lie within 1 meV per magnetic atom of each other, so in this method the crystal would order only below about 10 K, if at all, unless other pairs of spins couple more strongly.", "The crystal's relaxation began in space group P-31c with 16 atoms in the primitive cell, and didn't keep that symmetry.", "Spins are opposed in all of the V–V pairs at 5.78 Å and in half at 6.00 Å.", "This is the lowest state found from 15 collinear starts. The list's distances and energies, per V, are from rougher runs with fewer k-points, on the structure relaxed from parallel spins. With the full k-points, and relaxed only where that promised a gain, this state lies 0.9 meV per V below parallel spins. Relaxing this order promised next to no gain, so its structure is the one to which the parallel start relaxed. The list leaves out further states, from −0.2 up.", "The electrons with a U may settle in several states, and this is the lowest that a search found in this cell. The orbitals with a U have less symmetry than the starting structure, and the atoms were free to follow. A run that starts from free atoms' orbitals, with high parallel spins, ends instead in a metal. That lies 44 meV per atom above the lowest state that a search of the orbitals finds, with both on a starting guess that a learned potential had relaxed and DFT hadn't."]}}